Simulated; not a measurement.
{"formula": "NaMnInF6", "space_group": "P4_2nm", "property": "magnetic ordering temperature, exchange couplings and magnons", "method": {"name": "r²SCAN+U (U = 1.7 eV on Mn) fit to collinear orders' energies, with a classical Monte Carlo", "program": "The DFT code and UppASD 6.0.2", "known_error": "On oxides and fluorides with a U it was mostly too low, and came within a quarter of the measured ordering temperature for 7 of 9 in our first test but only 1 of 11 in a second, where it gave 0.1 to 2 times the measured one, and it was far too high for a ferromagnetic iodide."}, "notes": ["These values belong to the calculated collinear order, which may well not be the real one, and another order would have others.", "The couplings are from the energies of collinear orders, with the relaxed crystal held. 12 runs were made, in cells of up to 36 atoms. The k-meshes have 24 to 75 points.", "The model leaves out anisotropy, which can hold a collinear order against a small gain.", "The Curie–Weiss temperature is much rougher than an ordering temperature, and can have the wrong sign where couplings compete.", "A coupling's neighbours are the number of such pairs that an atom of its first site has, on average.", "With the same couplings, quantum spins S would have mean-field and Curie–Weiss temperatures (S + 1)/S times as large as these classical ones.", "With a U the couplings and magnons may still be too strong. Classical spins order too low, which can hide that in the temperature.", "The remaining notes are on the crystal's structure and ground state.", "In our tests on five chlorides and bromides, the gap in r²SCAN with a U was up to 1.5 eV too narrow. We have tested no fluoride, whose gap may be several eV too narrow.", "r²SCAN+U can choose the wrong magnetic order, or give one to a crystal that really has none."], "caution": "Some of these results are doubtful; see the notes after them.", "structure": {"cell": {"a": 4.98, "c": 10.022}, "sites": [["Na", "2a", 0, 0, 0], ["Mn", "2a", 0, 0, 0.3319], ["In", "2a", 0, 0, 0.6665], ["F", "4c", 0.1844, 0.1844, 0.5029], ["F", "4c", 0.2009, 0.2009, 0.8194], ["F", "4c", 0.2045, 0.2045, 0.1758]], "relaxed_in": "r²SCAN+U (U = 1.7 eV on Mn)", "starting_structure": "a calculated one from the Alexandria database"}, "values": {"neel_temperature_K": null, "mean_field_temperature_K": null, "curie_weiss_temperature_K": -1.6, "model_keeps_the_order": false, "magnon_bandwidth_meV": null, "mean_spins_with_what_they_induce_μB": {"Mn": 5.0}, "chief_couplings": [{"pair": "Mn–Mn", "distance_Å": 4.98, "neighbours": 4, "spins": "half opposed", "J_meV": -0.08}, {"pair": "Mn–Mn", "distance_Å": 6.12, "neighbours": 4, "spins": "half opposed", "J_meV": 0.03}, {"pair": "Mn–Mn", "distance_Å": 6.12, "neighbours": 4, "spins": "half opposed", "J_meV": 0.02}, {"pair": "Mn–Mn", "distance_Å": 7.04, "neighbours": 2, "spins": "opposed", "J_meV": -0.14}]}, "ground_state": {"method": "r²SCAN+U", "program": "dft", "energy_above_hull_meV_per_atom": 0, "magnetic_order": "antiferromagnetic", "kind_of_order_is_decided_in_this_method": false}, "notes_on_the_results": {"notes": ["They are fitted to E = −Σ J e·e over pairs of unit vectors, so a positive J favours parallel spins. There are 4 couplings, out to 7.0 Å, which take in those of longer bonds. The fit has no separate term for one bond within that reach, at 7.04 Å, so its coupling is either missing or taken in by others. The fit misses the energies by 0.00 meV per spin, where those energies span 0.52 meV per spin.", "All of one atom's couplings add up to: Mn +0.28 meV. In such a sum each counts as positive where it favours this order. In the model, parallel spins lie 0.35 meV per spin above this order, with the structure held.", "Cooled in UppASD, the model ends in a spiral or canted state, 0.03 meV per spin below this order. That gain is 15.2% of the cooled state's energy. In that state the Mn–Mn pairs at 4.98 Å that are parallel in this order have a mean cosine of −0.22, and the Mn–Mn pairs at 4.98 Å that are opposed in this order have a mean cosine of −0.31.", "In a classical Monte Carlo (UppASD) the cooled state orders at 0.38 K, against 1.3 K in mean field. Since that state isn't the collinear order that was calculated, neither of its temperatures is given as a value. In one direction its order has next to no stiffness, since its layers or chains are hardly coupled or since couplings cancel, and a lone layer or chain of such spins never quite orders. So the Monte Carlo's figure is only an estimate: the temperature at which the order spreads across the finite sample that was simulated, or across one of its layers. Whether and where the real crystal orders would depend on its anisotropy and on quantum fluctuations, which are left out.", "The remaining notes are on the crystal's structure and ground state.", "The magnetic order is undecided, since the lowest states are too close to rank with confidence.", "The gap depends on the order: in r²SCAN+U and on the same k-points, another state, with a net moment of 5.0 μB per formula unit, has a gap that is 0.23 eV narrower."]}, "run_times": {"this_property": ["r²SCAN+U single point, 10 runs (36 atoms, spin-polarised): from 11 s (32 k-points) to 33 s (24 k-points) on 16 vCPUs, summing to 3.6 min.", "r²SCAN+U single point, 2 runs (18 atoms, 75 k-points, spin-polarised): 26 to 43 s each on 4 vCPUs (Intel Xeon).", "UppASD, classical Heisenberg Monte Carlo temperature scan with the model's ground state (4 spins and 28 couplings per cell, supercells of some thousands of spins): 42 s on 16 vCPUs (AMD EPYC).", "Together these used 74 vCPU-minutes."]}}